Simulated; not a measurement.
{"formula": "ZnCO3", "space_group": "R-3c", "property": "point defect", "of": {"defect": "Eu on Zn's site"}, "method": {"name": "r²SCAN supercell at one k-point, searched from several starting structures in PBEsol, relaxed in VASP, given its energies by single points in our DFT code, corrected for its size, and set against HSE06's band edges", "program": "VASP 6.6.1 for the supercells' structures, with our DFT code for their energies, our DFT code for the band edges and the permittivity, and pydefect 0.10.1 for the correction", "known_error": "Levels of a 4f shell weren't checked against measurement, but in r²SCAN Eu's lay 1.1 and 2.9 eV nearer the valence band, in two crystals, than an empirical model of spectra puts them; formation energies were 0.5 eV off for Schottky and Frenkel pairs, nearly all in halides, and a like calculation of neutral oxygen vacancies was 0.8 eV off. All those tests but the oxygen vacancies' had VASP's energies for the supercells, and not our DFT code's. The cells weren't relaxed again in our DFT code, which would usually change the energies only slightly. A capture's relaxation and emission peak are more sensitive to that."}, "notes": ["Charges from +3 to −1 were calculated, in a supercell of 110 atoms whose images lie 10.3 Å apart. There, at one mean-value k-point, away from Γ, VASP relaxed 16 defect structures with PBEsol, and then, with r²SCAN, the best at each charge that the defect held. A relaxation stops, often at its first step in the second functional, once it is predicted to gain under 4 meV more in the first or 8 meV in the second, and that gain is counted. One that runs out of steps may have up to 50 meV left. The size correction (after Kumagai and Oba) uses a static permittivity of 8.9 to 10.1 by axis.", "Where Eu has a partly filled d or f shell, its levels are less sure, since r²SCAN misplaces such a shell. Spin–orbit coupling is left out, though it is strong in the f shell of Eu.", "Each charge's spin was set by Hund's rule. Only the nearest neighbours are listed, so longer bonds may be left out. HSE06 often makes so wide a gap too narrow, by a few tenths of an eV or, in the widest, by over 2 eV, so levels may lie further from one edge or both than is given, and one just inside the true gap may be missed. The edges' error also passes into the formation energies of charged states, and of those with a shallow or localised carrier.", "The remaining notes are on the crystal's structure and ground state.", "The gap in r²SCAN is typically 20 to 30% too narrow, by our tests."], "caution": "The crystal's structure or ground state is in some doubt; see the notes after the results.", "values": {"host_band_gap_eV": 5.83, "stable_charges": [1, 0], "transition_levels": [{"charges": "+1/0", "above_valence_band_eV": 2.94, "below_conduction_band_eV": 2.88}], "formation_energy_with_fermi_level_at_valence_band_top_eV": {"+1": -1.58, "0": 1.37}, "formation_energy_with_fermi_level_in_mid_gap_eV": 1.34, "growth_for_these_energies": {"favours_the_defect": "most", "chemical_potentials_from_elements_at_0_K_eV": {"Eu": -5.35, "Zn": -1.26}, "in_equilibrium_with": ["solid EuCO₃ from the Materials Project"]}, "unpaired_electrons": {"+1": 6, "0": 7}, "capture_of_a_carrier": {"charge_before": 0, "captures": "hole", "zero_phonon_line_eV": 2.94, "relaxation_energy_eV": null, "mean_phonon_energy_meV": null, "huang_rhys_factor": null, "classical_barrier_to_nonradiative_capture_eV": null, "emission_peak_if_radiative_eV": null, "emission_width_at_300_K_eV": null}}, "structure": {"cell": {"a": 4.65, "c": 14.959}, "sites": [["Zn", "6b", 0, 0, 0], ["C", "6a", 0, 0, 0.25], ["O", "18e", 0.2763, 0, 0.25]], "relaxed_in": "r²SCAN", "starting_structure": "a measured one from the Crystallography Open Database"}, "ground_state": {"method": "r²SCAN", "program": "our DFT code", "energy_above_hull_meV_per_atom": 0, "magnetic_order": "none"}, "notes_on_the_results": {"notes": ["Aligned by the mean electrostatic potential, HSE06's valence-band top lies 0.97 eV below r²SCAN's, and its conduction-band bottom 0.48 eV above r²SCAN's, whose gap is 4.37 eV with the supercell's settings. Unless it is said below, a deep level stays put while those edges move, so its depth changes by that edge's shift.", "The formation energies and levels are from single points in our DFT code with r²SCAN, at the same k-point, on the structures that VASP relaxed: the perfect cell's and the defect's at charges of +1 and 0. The elements' energies are our DFT code's too, as the chemical potentials are. The structures, the spins, the orbitals that decide which states count and the relaxation that follows a capture are VASP's. So are r²SCAN's own gap and band edges above, and the energy by which the perfect crystal traps a carrier, which therefore compares only roughly with the energies here. Any other structure's energy is VASP's, plus the two codes' difference at the nearest of those charges.", "At a charge of +1, with six unpaired electrons and 97% of the atoms' spin on one Eu, it has 6 O at 2.28 to 2.32 Å, where Zn had 6 O at 2.11 Å. At a charge of 0, with seven unpaired electrons and 98% of the atoms' spin on one Eu, it has 6 O at 2.37 Å, where Zn had 6 O at 2.11 Å.", "At a charge of 0 the defect can capture a hole from the valence-band top, which frees 2.94 eV. The energy that the atoms then give to phonons is uncertain, since before they move the captured carrier may lie partly in a band, so it isn't given, and nor is what follows from it. Any error in HSE06's gap passes into these energies. Transitions within Eu's own d or f shells weren't calculated. The hole is taken from its band's edge, though by this method it first traps itself in this crystal, by 0.37 eV, which would lower the zero-phonon line by as much.", "O₂ is taken as no richer than at 1000 K and 1 bar, and all else is at 0 K. With the Fermi level less than 1.58 eV above the valence-band top its energy is below zero, so it would form until it had pushed the Fermi level back.", "The remaining notes are on the crystal's structure and ground state.", "Learned potentials relaxed some other structures of this formula and put them higher, and DFT didn't calculate them, so one may still be lower."]}, "run_times": {"this_property": ["Our DFT code, r²SCAN single point, 4 runs: from 6 s (10 atoms, 100 k-points) to 2.1 min (110 atoms, 1 k-point, spin-polarised, charged cell) on 4 vCPUs, summing to 4.1 min.", "Our DFT code, HSE06 single point with band energies (10 atoms, 4×4×4 k-mesh, bands at 2 k-points): 12 s on 16 vCPUs (AMD EPYC).", "Our DFT code, r²SCAN single point with band energies (10 atoms, 200 k-points, bands at 4 k-points): 6 s on 4 vCPUs (AMD EPYC).", "Our DFT code, r²SCAN DFPT Γ-point phonons, permittivity and Born charges with their ground state (10 atoms, 100 k-points, further k-points of its own for the field's response): 12 s on 16 vCPUs (AMD EPYC).", "pydefect, finite-size charge corrections, 19 runs: 2 to 3 s each on 4 vCPUs, summing to 44 s.", "Its runs, timed or not, include those on the perfect crystal, and any on an element, but not those behind its hull of competing phases."]}}